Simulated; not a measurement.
{"formula": "V2WAl", "space_group": "Ama2", "property": "magnetic ground state among collinear orders", "method": {"name": "r²SCAN", "program": "dft", "known_error": "On metals of V to Ni other than oxides and halides in our tests, it told rightly whether a magnet has a net moment or is an antiferromagnet in 82 of 96, made strong magnets' net moments 14% too large on average, and gave moments to 13 of 22 that have no magnetic order. Its competing phases and elements may have used any of our builds. Put on one zero, their energies agreed within 0.13 meV per atom in nine of ten, but about one magnetic run in fifty ended in another state."}, "notes": ["The moments are spins alone, and a site's is that within a sphere whose radius is about 0.4 of its atom's shortest bond.", "A label such as V1 counts that element's sites, in the structure's order.", "The values with spin–orbit coupling rest on a further run, with no atom moved and the spins started along c. All the others leave it out.", "Moments that are too large can reverse the polarisation's sign, as they do in iron.", "In our tests r²SCAN made most magnetic metals' net moments too large, a few by over half. A weak moment can be several times too large, and even a large one may not be real."], "caution": "Some of these results are doubtful; see the notes after them.", "values": {"magnetic_order": "ferromagnetic", "kind_of_order_is_decided_in_this_method": true, "net_moment_μB_per_formula_unit": 0.9, "magnetisation_T": 0.18, "site_moments_μB": {"V1": 0.27, "V2": 0.46, "W": -0.06}, "spin_polarisation_at_fermi_level_percent": -43, "with_spin_orbit": {"sizes_of_spin_moments_μB": {"V": {"from": 0.27, "to": 0.44}}, "net_spin_moment_μB_per_formula_unit": 0.87}, "without_it_on_the_same_k_points": {"sizes_of_spin_moments_μB": {"V": {"from": 0.29, "to": 0.46}}, "net_spin_moment_μB_per_formula_unit": 0.91}, "list_of_orders": [{"order": "parallel spins", "energy_meV_per_magnetic_atom": 0}, {"order": "spins opposed in all of the V1–V1 pairs at 2.40 Å and all at 4.87 Å (0.6 μB on only half of the V)", "energy_meV_per_magnetic_atom": 5.2}, {"order": "spins opposed in all of the V1–V1 pairs at 2.40 Å and none at 4.87 Å (0.4 μB on only half of the V)", "energy_meV_per_magnetic_atom": 8.9}]}, "structure": {"cell": {"a": 4.807, "b": 6.825, "c": 6.95}, "sites": [["V", "4a", 0, 0, 0], ["V", "4b", 0.25, 0.1327, 0.3894], ["W", "4b", 0.25, 0.374, 0.1315], ["Al", "4b", 0.25, 0.257, 0.7573]], "relaxed_in": "r²SCAN", "starting_structure": "a calculated one from the Open Quantum Materials Database"}, "ground_state": {"method": "r²SCAN", "program": "dft", "energy_above_hull_meV_per_atom": 71}, "notes_on_the_results": {"notes": ["By their coarse meshes of k-points, the list's energies can be several meV off.", "The polarisation is averaged over about 0.1 eV, and is negative since it favours the minority spin.", "DFT often gives a metal weak moments that the real one lacks, so this one's may not be real.", "This is the lowest state found from ten collinear starts. The list's distances and energies, per V, are from rougher runs with fewer k-points, on the structure relaxed from parallel spins. The list leaves out further states, from +9.5 up."]}}